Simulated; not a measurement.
{"formula": "HfRh4Zn2Si", "space_group": "P4/mmm", "property": "relaxed structure and formation energy", "method": {"name": "r²SCAN", "program": "dft", "known_error": "On alloys and other crystals with few anions or none in our tests, it missed measured formation enthalpies by 0.05 eV per atom and volumes by 1.5% on average. Its competing phases and elements may have used any of our builds. Put on one zero, their energies agreed within 0.13 meV per atom in nine of ten, but about one magnetic run in fifty ended in another state."}, "notes": ["A learned potential took the relaxation's first steps, and DFT finished it. No distortion of lower symmetry was looked for, except any that an order of spins or orbitals brings, so the crystal may be unstable against one.", "The values with spin–orbit coupling rest on a further run, with no atom moved. All the others leave it out.", "The hull is built from a list of measured and predicted phases of these elements, in the same method. Most of those were relaxed by a learned potential and then loosely by DFT, which in a few left the potential's cell as it was.", "In our tests the cohesive energies of 22 transition metals missed by 0.4 eV per atom on average, and a compound carries its elements' errors in proportion.", "The states at the Fermi level are averaged over about 0.1 eV.", "A label such as Zn1 counts that element's sites, in the structure's order.", "The formation energy is relative to hcp Hf, fcc Rh, hcp Zn and diamond Si.", "Our list of phases has no other structure of this formula, so none was compared."], "values": {"formation_energy_eV_per_atom": -0.832, "energy_above_hull_meV_per_atom": 0, "cohesive_energy_eV_per_atom": 5.3, "band_gap_eV": 0.0, "states_at_fermi_level_per_eV_per_atom": 0.2, "unenhanced_sommerfeld_coefficient_mJ_per_K2_per_mol_of_atoms": 0.47, "density_g_per_cm3": 11.17, "volume_Å3_per_atom": 13.92, "magnetic_order": "none", "formation_energy_with_spin_orbit_eV_per_atom": -0.832, "band_gap_with_spin_orbit_eV": 0.0, "states_at_fermi_level_with_spin_orbit_per_eV_per_atom": 0.2, "dimensions_of_bonding": 3, "is_polar": false, "nearest_neighbours_Å": {"Rh–Si": 2.55, "Rh–Zn": 2.55, "Hf–Rh": 2.71}, "neighbours": {"Hf": "8 Rh at 2.71 Å and 6 Zn (4 at 2.96 and 2 at 3.19 Å)", "Rh": "4 Zn (2 at 2.55 and 2 at 2.71 Å), 2 Si at 2.55 Å, 2 Hf at 2.71 Å and 5 Rh (1 at 2.91 and 4 at 2.96 Å)", "Zn1": "8 Rh at 2.55 Å, 4 Si at 2.96 Å and 2 Hf at 3.19 Å", "Zn2": "8 Rh at 2.71 Å and 4 Hf at 2.96 Å", "Si": "8 Rh at 2.55 Å and 4 Zn at 2.96 Å"}, "lowest_mixture_of_other_formulas": [{"formula": "Rh3Zn2Si", "space_group": "Cmmm", "share_of_atoms": 0.469, "formation_energy_eV_per_atom": -0.696, "structure_is_from": "Alexandria"}, {"formula": "HfRh2Zn", "space_group": "Fm-3m", "share_of_atoms": 0.375, "formation_energy_eV_per_atom": -0.9, "structure_is_from": "the Materials Project"}, {"formula": "HfRh4Si2", "space_group": "Pnma", "share_of_atoms": 0.109, "formation_energy_eV_per_atom": -0.99, "structure_is_by_analogy": true}, {"formula": "HfRhSi", "space_group": "Pnma", "share_of_atoms": 0.047, "formation_energy_eV_per_atom": -1.12, "structure_is_from": "the Materials Project"}], "energy_above_that_mixture_meV_per_atom": -8}, "structure": {"cell": {"a": 4.181, "c": 6.37}, "sites": [["Hf", "1a", 0, 0, 0], ["Rh", "4i", 0, 0.5, 0.2714], ["Zn", "1b", 0, 0, 0.5], ["Zn", "1c", 0.5, 0.5, 0], ["Si", "1d", 0.5, 0.5, 0.5]], "relaxed_in": "r²SCAN", "before_relaxation": {"source": "a calculated one from the Open Quantum Materials Database", "space_group": "P4/mmm", "cell": {"a": 4.218, "c": 6.429}, "sites": [["Hf", "1a", 0, 0, 0], ["Rh", "4i", 0, 0.5, 0.2704], ["Zn", "1b", 0, 0, 0.5], ["Zn", "1c", 0.5, 0.5, 0], ["Si", "1d", 0.5, 0.5, 0.5]]}}, "notes_on_the_results": {"notes": ["No lower state came from starting with parallel spins.", "Its electrons could fill whole bands, but these overlap the next by at least 1.28 eV."]}, "run_times": {"relaxation_and_ground_state": ["The learned potential PET-MAD, first guess at the structure, which DFT may not use (8 atoms): 13 s on 4 vCPUs (AMD EPYC).", "r²SCAN single point, 5 runs (8 atoms): from 6 s (294 k-points, light settings) to 13 s (810 k-points) on 4 vCPUs (AMD EPYC), summing to 49 s.", "r²SCAN relaxation (8 atoms, 384 k-points, 5 steps): 13 s on 4 vCPUs (AMD EPYC).", "r²SCAN single point with band energies (8 atoms, 384 k-points, bands at 186 k-points): 12 s on 4 vCPUs (AMD EPYC).", "r²SCAN single point with density of states (8 atoms, 245 k-points, 1,960-point k-mesh for the density of states): 11 s on 4 vCPUs (AMD EPYC).", "r²SCAN+SOC single point with density of states (8 atoms, 245 k-points, 1,960-point k-mesh for the density of states): 15 s on 16 vCPUs (AMD EPYC).", "Together these used 11 vCPU-minutes."]}}